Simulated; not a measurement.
{"formula": "BaTaSbO6", "space_group": "P-31c", "property": "band gap", "method": {"name": "HSE06, without phonons or spin–orbit coupling, but for the values that name the coupling", "program": "dft"}, "notes": ["The change that spin–orbit coupling makes to the gap is from HSE06 made self-consistent with it."], "structure": {"cell": {"a": 5.363, "c": 11.422}, "sites": [["Ba", "2b", 0, 0, 0], ["Ta", "2c", "1/3", "2/3", 0.25], ["Sb", "2d", "2/3", "1/3", 0.25], ["O", "12i", -0.0006, 0.3917, 0.1524]], "relaxed_in": "r²SCAN", "starting_structure": "a calculated one from the Alexandria database"}, "values": {"band_gap_eV": 4.62, "gap_type": "direct", "valence_top_at": "Γ", "conduction_bottom_at": "Γ", "least_direct_gap_eV": 4.62, "band_gap_with_spin_orbit_eV": 4.6, "least_direct_gap_with_spin_orbit_eV": 4.6}, "ground_state": {"method": "r²SCAN", "program": "dft", "energy_above_hull_meV_per_atom": 42, "band_gap_eV": 3.55, "band_gap_with_spin_orbit_eV": 3.53, "magnetic_order": "none"}, "notes_on_the_results": {"on_the_method": {"known_error": "In our tests on 35 oxides of early transition metals to which it gave over 4 eV, HSE06's gap was always wider than the measured one, mostly an edge of absorption, by 1.0 eV on average."}}, "run_times": {"this_property": ["HSE06 single point, 2 runs (18 atoms): 11 s (18 k-points) and 19 s (32 k-points) on 16 vCPUs (AMD EPYC).", "HSE06+SOC single point (18 atoms, 18 k-points): 54 s on 16 vCPUs (AMD EPYC).", "Together these used 22 vCPU-minutes."]}}